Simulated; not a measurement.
{"formula": "CePd2GeSi", "space_group": "I4mm", "property": "band gap", "method": {"name": "HSE06, without phonons or spin–orbit coupling", "program": "dft", "known_error": "In our tests HSE06 closed several narrow gaps, of up to 0.3 eV, and an optical one of 0.75 eV. A zero can also be false where the real crystal has a lower symmetry."}, "notes": ["The remaining notes are on the crystal's structure and ground state.", "r²SCAN leaves the 4f electron of trivalent Ce at the Fermi level, which can make an insulator a metal. A partly filled 4f shell has several states in r²SCAN, and a calculation can end in one that is up to 0.1 eV per atom above the lowest.", "r²SCAN can give a metal moments that are too large, or that the real one lacks, and can choose the wrong order."], "caution": "Some of these results are doubtful; see the notes after them.", "values": {"band_gap_eV": 0.0}, "structure": {"cell": {"a": 4.289, "c": 9.989}, "sites": [["Ce", "2a", 0, 0, 0], ["Pd", "4b", 0, 0.5, 0.2449], ["Ge", "2a", 0, 0, 0.3841], ["Si", "2a", 0, 0, 0.6258]], "relaxed_in": "r²SCAN", "starting_structure": "a calculated one from the Materials Project"}, "ground_state": {"method": "r²SCAN", "program": "dft", "energy_above_hull_meV_per_atom": 0, "band_gap_eV": 0.0, "magnetic_order": "antiferromagnetic"}, "notes_on_the_results": {"notes": ["HSE06's state is the lower of two that were found with the d or f orbitals filled differently, by 3 meV per atom."]}, "run_times": {"this_property": ["HSE06 single point with band energies, 2 runs (10 atoms, 100 k-points, bands at 12 k-points, spin-polarised): 25 to 26 min each on 16 vCPUs (Intel Xeon).", "PBEsol+U single point, 2 runs (10 atoms, 25 k-points, spin-polarised): 35 s to 6.4 min each on 4 vCPUs (Intel Xeon).", "PBEsol+U search for the lowest filling of the orbitals (10 atoms, 25 k-points, spin-polarised, light settings): 93 s on 4 vCPUs (Intel Xeon).", "HSE06 single point with band energies, with its SCF unconverged (10 atoms, 100 k-points, bands at 12 k-points, spin-polarised): 2.5 min on 16 vCPUs (Intel Xeon).", "Together these used 15 vCPU-hours."]}}